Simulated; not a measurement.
{"formula": "FeScO3", "space_group": "P6_3cm", "property": "orbital make-up of the electronic states", "method": {"name": "r²SCAN+U (U = 2.5 eV on Fe), with Löwdin's projections of the states", "program": "our DFT code", "known_error": "In our tests on eleven compounds of Cr to Ni, VASP's U, which acts on other orbitals than our DFT code's, gave the d states 1 to 9 points more of the valence edge, in one made the lowest empty state another band's, and moved the d states' centre up by up to 0.4 eV and the anion's p down by up to 0.6 in the five where those were compared, while another choice of orbitals often changes a share by 10 to 60% of itself."}, "notes": ["Our DFT code projects the states on free atoms' orbitals, made orthogonal by Löwdin's method, and our own script averages over energy, so counts and shares are approximate.", "A shell's centre is the mean energy of the middle 80% of its filled states, over all its element's atoms, and its marks are the means around their 10% and 90% points. Its count includes its share of the bonds, so a formally empty shell has one too.", "What a shell has below the lowest energy that is counted, as in the 2s bands of N, O and F, is left out, so its count can be short.", "Energies are from the valence-band top, and states are counted down to −12 eV. A shell may have gaps between its marks, so its centre is a mean and needn't be a level. Weight in a distant band can pull a mark far out, and the centre too.", "The U lowers the filled states of the shell that it acts on and raises the empty ones, so these figures depend on its size.", "The shares of the highest filled and the lowest empty state are means over any states that are degenerate with them. Those within 0.3 eV can differ, since a flatter band nearby can outweigh that state.", "The rest of the states lies in shells that aren't named, such as most elements' outer s, or in no orbital, as between the atoms. Most metals' empty p shells aren't projected on, so their neighbours' counts and shares take in part of that weight.", "The d shell of Sc is wide enough to take in part of the neighbours' states, so its weight in the filled states can be too high.", "The remaining notes are on the crystal's structure and ground state.", "A non-collinear magnetic order, of which none was calculated, may be lower.", "In our tests on oxides, the gap in r²SCAN with a U missed measured ones by 0.5 eV on average, and was about as often too wide as too narrow.", "r²SCAN+U can choose the wrong magnetic order, or give one to a crystal that really has none."], "caution": "The crystal's structure or ground state is in some doubt; see the notes after the results.", "structure": {"cell": {"a": 5.763, "c": 11.605}, "sites": [["Fe", "6c", 0.3338, 0, 0], ["Sc", "2a", 0, 0, 0.2264], ["Sc", "4b", "1/3", "2/3", 0.2657], ["O", "2a", 0, 0, 0.027], ["O", "4b", "1/3", "2/3", 0.4785], ["O", "6c", 0.306, 0, 0.8307], ["O", "6c", 0.3617, 0, 0.1668]], "relaxed_in": "r²SCAN+U (U = 2.5 eV on Fe)", "starting_structure": "a calculated one from the Materials Project"}, "values": {"filled_shells": {"Fe 3d": {"electrons_per_atom": 5.7, "centre_eV": -5.91, "lower_mark_eV": -7.4, "upper_mark_eV": -2.2}, "Sc 3d": {"electrons_per_atom": 1.1, "centre_eV": -3.02, "lower_mark_eV": -5.0, "upper_mark_eV": -1.5}, "O 2p": {"electrons_per_atom": 5.1, "centre_eV": -2.91, "lower_mark_eV": -5.6, "upper_mark_eV": -1.1}}, "shares_within_0.3_eV_of_the_valence_band_top_percent": {"O 2p": 70, "Fe 3d": 23, "Sc 3d": 3, "the rest": 4}, "shares_within_0.3_eV_of_the_conduction_band_bottom_percent": {"Fe 3d": 85, "O 2p": 10, "Sc 3d": 1, "the rest": 4}, "shares_of_the_highest_filled_state_percent": {"O 2p": 72, "Fe 3d": 23, "Sc 3d": 2, "the rest": 3}, "shares_of_the_lowest_empty_state_percent": {"Fe 3d": 87, "O 2p": 8, "Sc 3d": 1, "the rest": 4}}, "ground_state": {"method": "r²SCAN+U", "program": "our DFT code", "energy_above_hull_meV_per_atom": 23, "magnetic_order": "antiferromagnetic"}, "notes_on_the_results": {"notes": ["The remaining notes are on the crystal's structure and ground state.", "In rougher runs, whose k-points may differ, another magnetic order lies only 0.3 meV per Fe below the one that is given, and has a gap in r²SCAN+U that is about 0.4 eV narrower.", "In its magnetic order, a distortion shifts atoms by up to 0.02 Å, which is averaged out in the structure that is given."]}, "run_times": {"this_property": ["Our DFT code, r²SCAN+U single point with density of states (60 atoms, 45 k-points, 300-point k-mesh for the density of states, spin-polarised): 15 min on 16 vCPUs (Intel Xeon)."]}}